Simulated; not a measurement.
{"formula": "FrUZrTe5", "space_group": "Pmma", "property": "magnetic ground state among collinear orders", "method": {"name": "r²SCAN+rVV10", "program": "dft", "known_error": "On compounds of Ce, Yb and the actinides in our tests, it told rightly whether a magnet has a net moment or is an antiferromagnet in 29 of 41, and gave moments to 30 of 43 that have no magnetic order."}, "notes": ["The moments are spins alone, and a site's is that within a sphere whose radius is about 0.4 of its atom's shortest bond.", "A label such as Te1 counts that element's sites, in the structure's order.", "The values with spin–orbit coupling rest on a further run, with no atom moved and the spins started along c. All the others leave it out. A small change in an actinide's spin doesn't show that the coupling matters little.", "The polarisation is averaged over about 0.1 eV.", "Nearly all the compounds of Fr from which the hull is built are copies of like elements' compounds, so a missing competing phase is likelier than usual.", "A partly filled 5f shell has several states in r²SCAN, and a calculation can end in one that is up to 0.1 eV per atom above the lowest, with another gap and another ranking of the magnetic orders. In our tests, r²SCAN's volumes for metals with moments on uranium ran from 4% too small to 7% too large.", "The moments on uranium are the spins alone, without the orbital moment, which opposes the spin and is usually as large or larger. The real moments on uranium, and their order, may be quite different, and in many such metals they vanish.", "DFT can miss strong correlation in the 5f bands of uranium, so the real states at the Fermi level may be quite different.", "r²SCAN+rVV10 can give a metal moments that are too large, or that the real one lacks, and can choose the wrong order."], "caution": "Some of these results are doubtful; see the notes after them.", "values": {"magnetic_order": "ferromagnetic", "kind_of_order_is_decided_in_this_method": false, "net_moment_μB_per_formula_unit": 2.22, "magnetisation_T": 0.091, "site_moments_μB": {"U": 2.32, "Zr": 0.08, "Te1": -0.05, "Te2": -0.07, "Te3": -0.06}, "spin_polarisation_at_fermi_level_percent": 48, "with_spin_orbit": {"sizes_of_spin_moments_μB": {"U": 2.19}, "net_spin_moment_μB_per_formula_unit": 2.22}, "without_it_on_the_same_k_points": {"sizes_of_spin_moments_μB": {"U": 2.36}, "net_spin_moment_μB_per_formula_unit": 2.36}, "list_of_orders": [{"order": "parallel spins", "energy_meV_per_magnetic_atom": 0}, {"order": "spins opposed in all of the U–U pairs at 4.66 Å, none at 6.32 Å, all at 7.86 Å and none at 8.46 Å", "energy_meV_per_magnetic_atom": 17.4}, {"order": "spins opposed in none of the U–U pairs at 4.66 Å, none at 6.32 Å, none at 7.86 Å and all at 8.46 Å", "energy_meV_per_magnetic_atom": 22}, {"order": "spins opposed in none of the U–U pairs at 4.66 Å, none at 6.32 Å, none at 7.86 Å and half at 8.46 Å", "energy_meV_per_magnetic_atom": 22}]}, "structure": {"cell": {"a": 6.309, "b": 8.47, "c": 10.634}, "sites": [["Fr", "2e", 0.25, 0, 0.2123], ["U", "2f", 0.25, 0.5, 0.662], ["Zr", "2b", 0, 0.5, 0], ["Te", "2f", 0.25, 0.5, 0.2278], ["Te", "4h", 0, 0.2498, 0.5], ["Te", "4k", 0.25, 0.2526, 0.8804]], "relaxed_in": "r²SCAN+rVV10", "starting_structure": "a guess, made by putting other elements into another crystal's structure, with its cell estimated from like compounds, by learned potentials and a fit to DFT's volumes"}, "ground_state": {"method": "r²SCAN+rVV10", "program": "dft", "energy_above_hull_meV_per_atom": 0}, "notes_on_the_results": {"notes": ["By their coarse meshes of k-points, the list's energies can be several meV off.", "The magnetic order is undecided, since the lowest states are too close to rank with confidence. One of them has opposed spins and no net moment, and the values are for another.", "No state is clearly lower than this one, of those found from 12 collinear starts. The list's distances and energies, per U, are from rougher runs with fewer k-points, on the structure relaxed from parallel spins. With the two compared states relaxed and with the full k-points, the best other state (spins opposed in none of the pairs at 4.66 Å, none at 6.32 Å, none at 7.86 Å and half at 8.46 Å) lies 0.3 meV per U lower. That is so slight that parallel spins are shown by convention. The best other state turns over less often than the simplest orders do, as with two layers up and two down, or unevenly, as with one spin in four. Against parallel spins, the lowest of the simplest lies at +22 meV per U in the rougher runs. The list leaves out further states, from +25 up."]}}